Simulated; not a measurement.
{"formula": "Gd(SO4)Cl", "space_group": "P2_1/c", "property": "band gap and magnetic moments under pressure", "method": {"name": "r²SCAN, from cells of slightly less and more volume with the shape and atoms relaxed, at 0 K", "program": "dft", "known_error": "In our tests of r²SCAN on nine mostly stiff crystals without moments, the gap's dE/d ln V was on average 1.0 eV from the measured one and its dE/dP 7 meV per GPa, though a soft crystal's error per GPa can be many times that, and those tests say nothing of a magnet's slopes."}, "notes": ["The remaining notes are on the crystal's structure and ground state.", "The gap in r²SCAN is typically 20 to 30% too narrow, by our tests.", "r²SCAN can choose the wrong magnetic order, or give one to a crystal that really has none."], "caution": "Some of these results are doubtful; see the notes after them.", "values": {"gap_slope_with_pressure_meV_per_GPa": null, "gap_slope_with_log_volume_eV": null, "least_direct_gap_slope_with_log_volume_eV": null, "log_moment_slope_with_log_volume": 0.0, "hydrostatic_bulk_modulus_GPa": 63.5}, "structure": {"cell": {"a": 9.469, "b": 6.579, "c": 6.811, "beta": 104.99}, "sites": [["Gd", "4e", 0.2363, 0.0967, 0.1737], ["S", "4e", 0.3571, 0.5597, 0.2089], ["Cl", "4e", 0.0302, 0.1367, 0.8058], ["O", "4e", 0.2796, 0.0721, 0.5323], ["O", "4e", 0.281, 0.7458, 0.6961], ["O", "4e", 0.3462, 0.0579, 0.889], ["O", "4e", 0.4919, 0.0896, 0.2972]], "relaxed_in": "r²SCAN", "starting_structure": "a calculated one from the Materials Project"}, "ground_state": {"method": "r²SCAN", "program": "dft", "energy_above_hull_meV_per_atom": 0, "band_gap_eV": 3.52, "magnetic_order": "antiferromagnetic", "kind_of_order_is_decided_in_this_method": false}, "notes_on_the_results": {"notes": ["With 2% less and more volume (steps of 0.02 in ln V), and the shape and atoms relaxed, in the same magnetic order, the pressure changes by +1.38 and −1.16 GPa, which is a bulk modulus of 63.5 GPa. Each 1% of volume changes a by 0.39%, b by 0.15% and c by 0.37%, and the angles too.", "The r²SCAN gap changes by +101 meV when squeezed and by −91 meV when stretched. Those make no single slope. The squeezed side alone gives a dE/d ln V of −5.07 eV and the stretched side −4.54, and neither counts as a result.", "The least direct gap changes by +102 meV when squeezed and by −92 meV when stretched. Those make no single slope. The squeezed side alone gives a dE/d ln V of −5.12 eV and the stretched side −4.59, and neither counts as a result.", "The integral of the spin density's size, which is 1.01 μB per atom, changes by −0.01% when squeezed and by +0.01% when stretched, so d ln m/d ln V is 0.00.", "The remaining notes are on the crystal's structure and ground state.", "The magnetic order is undecided, since the lowest states are too close to rank with confidence.", "The gap depends on the order: in r²SCAN and on the same k-points, another state, with a net moment of 3.5 μB per formula unit, has a gap that is 0.05 eV narrower."]}, "run_times": {"this_property": ["r²SCAN relaxation in a fixed cell, 9 runs (28 atoms, 90 k-points, spin-polarised): from 73 s (3 steps) to 2.6 min (6 steps) on 16 vCPUs (AMD EPYC), summing to 17 min.", "r²SCAN single point with band energies, 3 runs (28 atoms, 90 k-points, spin-polarised): from 51 s (bands at 54 k-points) to 55 s (bands at 55 k-points) on 16 vCPUs (AMD EPYC), summing to 2.6 min.", "Together these used 5.3 vCPU-hours."]}}